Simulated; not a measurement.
{"material": "Al0.67Sc0.33N with La on 16.7% of the cation sites, as a (0001) film at +1% biaxial strain", "series": ["Wurtzites with 8 La on cation sites, in a cell of 48 formula units, as a film at +1% strain: the host changes", "Al0.67Sc0.33N with 8 X on cation sites, in a cell of 48 formula units, as a film at +1% strain: the element X changes", "Al0.67Sc0.33N with n La on cation sites, in a cell of 48 formula units, as a film at +1% strain: the number n changes", "Al0.67Sc0.33N with 8 La on cation sites, in a cell of 48 formula units, as a film: the strain changes"], "method": "Plane-wave PAW DFT in our DFT code, with static nuclei, in a neutral periodic cell of 48 formula units, Al24Sc16La8N48. Structures were searched with the learned potential PET-MAD, which also proposed the steps, and relaxed on r²SCAN+rVV10's forces at the k-point (¼, ¼, ¼). Values in r²SCAN, PBEsol and LDA are each relaxed again in that functional, on its own lattice, and HSE06's are single points on the r²SCAN+rVV10 structures. Energies, gaps and charges are taken on four k-points that include Γ, after a search for lower electronic states, which also tries spin in the main method, and in the others if the gap is narrow. A gap is between the last filled and the first empty level there, a defect's included. The smooth cutoff is centred at 570 eV, or 510 eV in HSE06. The film is a bulk cell with no surfaces, whose plane is held at this strain from the same composition's stress-free wurtzite phase (positive is tensile). Its height is free. The cations are in one fixed quasi-random arrangement. Coordinations are Hoppe's effective ones, with their weighted bond lengths. The dopants' and vacancies' sites aren't searched again in the reversed state, so it can differ in energy. Uniform reversal is a climbing elastic band on which the columns of atoms along c are held in step. The atoms are otherwise free. A barrier is its top over the starting state. That top wasn't tested for a second unstable direction, so a lower way may lie beside it. The polarisation is half the charge that a reversal moves along c, by Berry phases. Those phases, and the images' and the reversed state's energies, are at (¼, ¼, ¼). The steepest slope is the field along c at which the band's own path would run downhill throughout. Nothing is relaxed in a field, so it only estimates the intrinsic coercive field. Real films switch by nuclei and moving walls, at lower fields. The free path holds no atoms, and its barrier depends on the cell's size. It was searched with PET-MAD, on which its way between the saddles rests. The other methods have only the saddle that is highest in the main one.", "known_errors": ["The checks against measurements give mean differences, for r²SCAN+rVV10 unless another method is named. Our marks were set beforehand. A value's is in brackets, and changes between compositions or stresses have to be within 50% of their size, with 80% going the right way.", "The polarisation, against the remanent one of AlScN, AlBN, AlYN, AlGdN, GaScN and ZnMgO films: 7% off on 15 values (mark 10%); the changes are 37% off; 6 of 6 go the right way. This met our marks.", "The steepest slope of a uniform reversal's energy against its polarisation, in stress-free cells, against alloy films' coercive fields: 4.0 times as large on 9 values (mark 50%). This missed our marks. In clamped AlScN it's 6 times. Films switch by nuclei and moving walls.", "That slope's relative changes, against those of coercive fields: the changes are 39% off; 12 of 14 go the right way. This met our marks.", "Barriers have no measured values. Other dopants weren't checked, nor the effects of vacancies.", "VASP's r²SCAN+rVV10 differs by 1% on 6 barriers (of 228 meV per formula unit on average).", "In undoped crystals, on 24 barriers (of 409 meV per formula unit on average), the differences from the RPA are 3% for r²SCAN+rVV10, 4% for r²SCAN, 8% for PBEsol, 4% for LDA and 2% for HSE06.", "The free path is searched twice, the second time harder, and the lower sound one is kept. ", "Our DFT code warns that the Berry phases' mesh is coarse, but 2×2×4 k-points changed 7 polarisations by 0.2% at most.", "Another quasi-random arrangement of the dopants changed 12 uniform barriers by 4% on average, and 19 meV per formula unit at most."], "starting_state": {"r²SCAN+rVV10": {"a_A": 3.451, "c_A": 5.099, "c_over_a": 1.477, "mean_u": 0.4051, "least_and_most_buckling_of_a_column_A": [0.17, 0.69], "volume_per_cation_site_A3": 26.29, "by_element": {"Al": {"coordination": 3.9, "bond_A": 1.927, "bader_charge_e": 2.48}, "Sc": {"coordination": 4.1, "bond_A": 2.12, "bader_charge_e": 1.88}, "La": {"coordination": 4.2, "bond_A": 2.385, "bader_charge_e": 1.81}, "N": {"coordination": 3.4, "bond_A": 1.998, "bader_charge_e": -2.17}}, "mean_stress_in_the_plane_GPa": 1.9}, "gap_eV": {"r²SCAN+rVV10": 2.44, "HSE06": 3.2}}, "uniform_reversal": {"by the layered hexagonal structure": {"motion": "Each buckled layer flattens, and buckles the other way.", "barrier_meV_per_formula_unit": {"r²SCAN+rVV10": 215.7, "r²SCAN": 219.6, "PBEsol": 177.7, "LDA": 177.2, "HSE06": 215.8}, "polarisation_uC_per_cm2": {"r²SCAN+rVV10": 89.5, "r²SCAN": 89.8, "PBEsol": 87.2, "LDA": 87.8}, "steepest_slope_as_a_field_there_and_back_MV_per_cm": {"r²SCAN+rVV10": [21.3, 21.3], "r²SCAN": [21.5, 22.2], "PBEsol": [18.7, 23.3], "LDA": [18.8, 24.9]}, "reversed_state's_energy_meV_per_formula_unit": {"r²SCAN+rVV10": 5.3, "r²SCAN": 5.4, "PBEsol": 4.0, "LDA": 4.7}, "r²SCAN+rVV10": {"anions'_mean_travel_against_the_cations_A": 0.966, "effective_charge_of_an_anion_over_that_travel_e": -3.04, "images": {"charge_switched_uC_per_cm2": [0.0, 1.6, 6.0, 17.5, 38.4, 63.8, 89.8, 112.7, 134.8, 154.9, 169.9, 176.8, 178.9], "energy_meV_per_formula_unit": [0.0, 4.2, 20.3, 58.4, 126.0, 190.5, 215.1, 196.0, 143.9, 78.9, 29.6, 9.6, 5.3], "largest_force_left_eV_per_A": 0.07}}, "top": {"r²SCAN+rVV10": {"a_A": 3.451, "c_A": 4.813, "c_over_a": 1.395, "mean_u": 0.5005, "least_and_most_buckling_of_a_column_A": [-0.02, 0.05], "volume_per_cation_site_A3": 24.82, "by_element": {"Al": {"coordination": 3.5, "bond_A": 1.897, "bader_charge_e": 2.48}, "Sc": {"coordination": 4.2, "bond_A": 2.098, "bader_charge_e": 1.87}, "La": {"coordination": 4.3, "bond_A": 2.35, "bader_charge_e": 1.78}, "N": {"coordination": 3.2, "bond_A": 1.972, "bader_charge_e": -2.16}}, "mean_stress_in_the_plane_GPa": -9.9}, "gap_eV": {"r²SCAN+rVV10": 1.46, "HSE06": 2.06}}}}, "lowest_free_path_found": {"search": "PET-MAD relaxed 10 paths, towards 1 reversed state. The one that was kept, by its r²SCAN+rVV10 top, began as the route by the layered hexagonal structure, taken by single columns. It has 14 high summits in PET-MAD, of which r²SCAN+rVV10 refined 1.", "barrier_meV_per_formula_unit": {"r²SCAN+rVV10": 29.7, "r²SCAN": 26.0, "PBEsol": 28.3, "LDA": 29.9, "HSE06": 24.7}, "PET-MAD": {"deepest_well_on_the_way_under_both_polar_states_meV_per_formula_unit": 11}, "r²SCAN+rVV10": {"barrier_eV_per_cell": 1.43, "barrier_over_the_lowest_uniform_one": 0.14, "columns_at_the_top": {"under a fifth of the way": 8, "on their way": 3, "over four fifths of the way": 13}}, "top": {"r²SCAN+rVV10": {"a_A": 3.451, "c_A": 5.158, "c_over_a": 1.495, "mean_u": 0.5153, "least_and_most_buckling_of_a_column_A": [-0.72, 0.71], "volume_per_cation_site_A3": 26.6, "by_element": {"Al": {"coordination": 3.9, "bond_A": 1.923, "bader_charge_e": 2.48}, "Sc": {"coordination": 4.1, "bond_A": 2.115, "bader_charge_e": 1.87}, "La": {"coordination": 4.0, "bond_A": 2.378, "bader_charge_e": 1.83}, "N": {"coordination": 3.4, "bond_A": 1.993, "bader_charge_e": -2.17}}, "mean_stress_in_the_plane_GPa": 1.2}, "gap_eV": {"r²SCAN+rVV10": 2.58, "HSE06": 3.36}}}, "changes": {"from": "Al0.67Sc0.33N with La on 16.7% of the cation sites, as a (0001) film at 0% biaxial strain", "the barrier to uniform reversal by the layered hexagonal structure, in meV per formula unit": {"r²SCAN+rVV10": -38.5, "r²SCAN": -38.0, "PBEsol": -39.3, "LDA": -38.7, "HSE06": -39.6, "methods_agree_on_the_sign": "yes"}, "the barrier on the lowest free path found, in meV per formula unit": {"r²SCAN+rVV10": -6.0, "r²SCAN": -7.0, "PBEsol": -4.1, "LDA": -4.7, "HSE06": -6.6, "methods_agree_on_the_sign": "yes"}, "the polarisation that reverses by the layered hexagonal structure, in μC/cm²": {"r²SCAN+rVV10": -5.9, "r²SCAN": -5.8, "PBEsol": -6.4, "LDA": -6.7, "methods_agree_on_the_sign": "yes"}}, "r²SCAN+rVV10_structure_at_the_top_by_the_layered_hexagonal_structure": {"cell_A": [[10.353, 0.0, 0.0], [0.0, 11.954, 0.0], [0.0, 0.0, 9.625]], "fractional_positions": {"Al": "0.0000 0.0039 0.0100; 0.1651 0.2427 0.9850; 0.0036 0.1573 0.2103; 0.9962 0.0028 0.4450; 0.9942 0.1423 0.7473; 0.1665 0.9314 0.2266; 0.0218 0.5016 0.4647; 0.9952 0.6816 0.7407; 0.1577 0.9279 0.7319; 0.3394 0.1625 0.2133; 0.5103 0.4047 0.2402; 0.5119 0.2457 0.4634; 0.3483 0.5047 0.9962; 0.4781 0.7549 0.9995; 0.4987 0.9251 0.2029; 0.4762 0.7494 0.4496; 0.4931 0.9222 0.7577; 0.8499 0.2378 0.0101; 0.6659 0.1705 0.1992; 0.8362 0.2470 0.4331; 0.6739 0.1586 0.7564; 0.8215 0.9278 0.2025; 0.6684 0.4828 0.4502; 0.8425 0.9252 0.7576", "Sc": "0.1924 0.4074 0.2224; 0.0267 0.5003 0.9862; 0.1522 0.7620 0.9737; 0.1480 0.7704 0.4870; 0.3229 0.9992 0.9848; 0.4972 0.2528 0.9823; 0.3451 0.9911 0.4724; 0.3363 0.1580 0.7409; 0.5191 0.3990 0.6901; 0.3153 0.6764 0.2220; 0.3609 0.5181 0.4532; 0.3153 0.6802 0.7293; 0.6644 0.0054 0.9812; 0.8560 0.4068 0.2269; 0.8120 0.7624 0.9738; 0.6324 0.6650 0.2197", "La": "0.1629 0.2335 0.4785; 0.2059 0.4184 0.7297; 0.9762 0.6805 0.2335; 0.6753 0.0157 0.4836; 0.8749 0.3870 0.7126; 0.6839 0.4893 0.9654; 0.8020 0.7445 0.4926; 0.6297 0.6623 0.7207", "N": "0.9940 0.9980 0.2195; 0.1724 0.2293 0.2152; 0.9698 0.1519 0.4555; 0.1815 0.4338 0.4583; 0.9996 0.9936 0.7367; 0.1442 0.2251 0.7478; 0.0065 0.1601 0.0042; 0.2000 0.4069 0.9910; 0.0262 0.4943 0.2072; 0.1619 0.7785 0.2280; 0.9989 0.6526 0.4962; 0.1575 0.9442 0.4621; 0.0343 0.5303 0.7456; 0.1425 0.7738 0.7315; 0.9834 0.6737 0.9802; 0.1512 0.9288 0.9970; 0.3375 0.0052 0.2218; 0.4977 0.2458 0.2106; 0.3712 0.1587 0.4814; 0.5109 0.3988 0.4590; 0.3273 0.9891 0.7371; 0.5181 0.2301 0.7373; 0.3242 0.1685 0.9731; 0.4892 0.4174 0.9748; 0.3659 0.5017 0.2312; 0.4756 0.7709 0.2097; 0.3165 0.6867 0.4681; 0.5042 0.8946 0.4767; 0.3922 0.5256 0.7200; 0.4663 0.7750 0.7415; 0.3225 0.6625 0.9848; 0.4944 0.9119 0.9852; 0.6590 0.0102 0.2136; 0.8386 0.2324 0.2155; 0.6749 0.2035 0.4613; 0.8674 0.4084 0.4474; 0.6640 0.9956 0.7534; 0.8366 0.2016 0.7302; 0.6822 0.1785 0.9942; 0.8771 0.3884 0.9818; 0.6726 0.4795 0.2377; 0.7812 0.7769 0.2175; 0.6012 0.6363 0.4446; 0.8613 0.9145 0.4700; 0.6856 0.4782 0.6792; 0.8387 0.7682 0.7539; 0.6337 0.6780 0.9872; 0.8420 0.9338 0.9915"}}, "run_times": ["one route's r²SCAN+rVV10 relaxations and elastic bands in our DFT code, with starts and steps from PET-MAD (96 atoms): 1,554 s on 8 vCPUs (Intel Xeon).", "a search for paths with PET-MAD, and its r²SCAN+rVV10 saddles in our DFT code, 2 runs (96 atoms): 2,182 to 5,140 s each on 16 vCPUs (AMD EPYC).", "r²SCAN+rVV10 single points in our DFT code, with a search for lower electronic states and Bader charges (96 atoms): 650 s on 8 vCPUs (AMD EPYC).", "the phases, bands and saddle relaxed again in r²SCAN, in our DFT code, with steps from PET-MAD (96 atoms): 1,352 s on 8 vCPUs (Intel Xeon).", "r²SCAN single points in our DFT code, with a search for lower electronic states (96 atoms): 410 s on 8 vCPUs (Intel Xeon).", "the phases, bands and saddle relaxed again in PBEsol, in our DFT code, with steps from PET-MAD (96 atoms): 1,459 s on 8 vCPUs (Intel Xeon).", "PBEsol single points in our DFT code, with a search for lower electronic states (96 atoms): 87 s on 8 vCPUs (Intel Xeon).", "the phases, bands and saddle relaxed again in LDA, in our DFT code, with steps from PET-MAD (96 atoms): 927 s on 8 vCPUs (AMD EPYC).", "LDA single points in our DFT code, with a search for lower electronic states (96 atoms): 99 s on 8 vCPUs (Intel Xeon).", "HSE06 single points in our DFT code, with a search for lower electronic states (96 atoms): 2,197 s on 16 vCPUs (AMD EPYC).", "r²SCAN+rVV10 single points in our DFT code, with a search for lower electronic states and Berry phases (96 atoms): 918 s on 8 vCPUs (Intel Xeon).", "r²SCAN single points in our DFT code, with a search for lower electronic states and Berry phases (96 atoms): 620 s on 8 vCPUs (Intel Xeon).", "PBEsol single points in our DFT code, with a search for lower electronic states and Berry phases (96 atoms): 133 s on 8 vCPUs (AMD EPYC).", "LDA single points in our DFT code, with a search for lower electronic states and Berry phases (96 atoms): 285 s on 8 vCPUs (Intel Xeon)."]}